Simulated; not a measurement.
{"film": "Rh", "face": "Rh(111)", "precursor": "RhF6", "co_reactants": ["N2H4"], "about": "A calculated cycle of thermal atomic layer deposition (ALD), in growth on one face of the film itself, so it says nothing of nucleation on another material. Its values are calculated, and use a measurement only where they say so. The precursor and the process may never have been tried, and volatility wasn't calculated. * marks an adsorbed species, (g) a gas and (s) a solid. Formulas show which atoms are joined, and no multiple bonds.", "caveat": "In rev-vdW-DF2's tests of this slab with Cl, CO and an adatom, a finer k-mesh than the energies' moved an energy of adsorption by up to 0.01 eV (0.6%), a wider cell (where the site was the same) by 0.04 eV (2.1%), and more held layers by 0.06 eV (3.0%), where the percentages are of those energies' mean size. The clean slab has no moment in rev-vdW-DF2, but r²SCAN+rVV10 has a magnetic state that is 3 meV an atom lower, which isn't used.", "series": ["Thermal ALD on Rh(111) with N2H4, in which the metal's precursor changes", "Thermal ALD on Rh(111) from RhF6, in which the co-reactant changes", "Thermal ALD from RhF6 and N2H4, in which the film or its face changes"], "conditions": "RhF6 at 10 Pa for 2 s, then N2H4 at 100 Pa for 10 s, each followed by 5 s in vacuum.", "method": {"slab": "The slab was cut from the crystal at rev-vdW-DF2's lattice (a = 3.811 Å), and is 6.6 Å thick, with its lowest 50% of atoms held.", "dft": "Plane-wave PAW DFT in our DFT code. Each adsorbed fragment and each step was calculated alone on a slab about 11 to 14 Å wide. Learned potentials proposed poses and paths, and rev-vdW-DF2 gave the structures and the adsorbates' harmonic vibrations. r²SCAN+rVV10, optB88-vdW and RPBE are single points on those. optB88-vdW is close kin to rev-vdW-DF2, so their agreement shows little. RPBE has no dispersion, and can leave a molecule unbound on those structures, which acts as a false barrier to its landing, so its kinetics means little for bulky precursors. r²SCAN+rVV10 would make this slab a magnet, so for states with a moment it ran without spin, and rev-vdW-DF2's change with spin was added. ", "network": "The steps were listed by rule: the loss of each ligand, the scissions of small fragments, chosen transfers of H and of ligands, and the ways to volatile products. A step outside that list may be faster. A metal complex or silane that any of our cycles doses is taken only in the pose in which it lands, even where a step makes it on the face. Some have a form that is lower by 0.2 to about 2 eV, so such a step can be far too slow.", "rates": "Harmonic transition-state theory, on the adsorbates' own modes less a saddle's lowest, with those under 50 cm⁻¹ raised to that, and ideal gases with their full entropy. There's no tunnelling, and equivalent paths count once. Diffusion and a molecule's landing in its adsorbed state are assumed to have no barrier. An atom joins or leaves a solid, with no barrier, as a bare adatom. On a flat face a lone one usually lies well above the solid, so the last ligand may leave more easily at a real step or island. A metal atom can also do so with one of the face's O, as at a kink, and in a further run with one halogen. Either can give etching, which may or may not be real. Where DFT's layers of a compound film's own elements, or of Al or Zn, gather into islands, atoms also pass straight between those and the solids, which can speed etching as well as growth, though a step's values are a lone adatom's. Other atoms first have to leave theirs.", "simulation": "Our own mean-field rate equations, with 15 sites a nm² and nothing fitted to measurements, ran from the clean face for up to 100 cycles. Residues can go on building up for thousands, so even a growth that isn't marked as still changing may later fall, or stop. By-products never return, one with a metal, Si or B but no C or H leaves no faster than its vapour pressure in that functional allows (where it isn't also a reactant, and the calculated solids and 100 Pa of O2 can make it up; RPBE's is often many powers of ten above the others', and can give false etching), and the face keeps its structure. In a cycle, residues stay on top and block the face, and a solid that their chemical potentials favour is only noted. The precursor was also run by itself, on the steps that all its cycles on this face share, and once more with its metal's carbides, nitrides, oxides and phosphides free to grow and one atomic layer of the film within reach. Any carbon of its own can also become graphite, with no barrier, in a third such run, and in no other. In those three its own O, and its N except on a nitride, are crowded as its other fragments are. No other solid has a surface of its own, so the model can miss the growth of an oxide that ends a real window. The cycles ended sooner only where they repeated exactly, or were very slow to integrate. Any others are marked as still changing if their deposit varied by over 5% plus 0.005 atoms a nm² in the last 30, unless they swing. A swing's mean can depend on the time steps. Bare foreign adatoms that are under 1e-20 a site name no solid, unless the face also holds islands of them, or bare carbon chains.", "crowding": "A fragment's binding weakens as in DFT's layers of it, or of one with the same two or more atoms other than H, and steeply beyond the densest, which a small cell can make too sharp for a large ligand. Any other, and NH3, is raised by the layer's spreading pressure times its van der Waals footprint, and if it's volatile by at most its binding. Any attraction in DFT's layers is left out, unless single atoms gather into islands. A gas with a calculated vapour pressure counts as volatile above 1e-4 Pa, a sharp switch that can itself start or stop the growth. Only this cycle's own layers lend their curves, so another cycle on this face may crowd the same fragment differently. A molecule that may lie on top of the layer takes almost no room, so one that evaporates slowly can pile up past a layer. A metal complex's saddle is raised as its reactants are, and any other by the mean of its two sides. There are no hydrogen bonds between unlike species, so NH3 and H2O are hindered too much. In 5678 of our rev-vdW-DF2 calculations of a fragment or a saddle in a layer of another, made after this rule was chosen, the mean rise was 0.52 eV, and 0.80 eV by this rule, whose mean error was 0.50 eV (77% of the rises' mean size). 40% of those layers were of O, CO, Cl or F, and 75% on pure metals. A full layer can jam, since a step's products need their whole size in it, which can give a false lack of growth. Growth can be very sensitive to those sizes: making one residue 7% smaller cut one cycle's a hundredfold, and giving fragments that differ only in H their own sizes, in place of one, moved some onsets by over 200 K, in several functionals alike. The model also assumes that H crowds only H, that bare metal atoms crowd only each other, that a co-reactant's own O, N, halogen, Si, B, Al or Zn species crowd only each other (but for O beside a halide or oxide precursor), and that all the rest crowd each other. In DFT's layers those groups do crowd each other. The assumption stands in for a real layer's defects and for reactions on top of it, so the groups' amounts can add up to more than a real face holds. One further run has a single group."}, "checks_against_measurements": ["This model missed our pass mark against published processes (70% of each outcome right, and temperatures within 50 K, better than guessing their median and 75% in order). So did an earlier version, whose cases guided its changes. It ran at its own doses, on flat faces, and is fitted to no case, but wasn't built blind to any. Growth counted, self-limited or not, at any temperature that the paper tried, unless one foreign solid stayed favoured. The figures are rev-vdW-DF2's. Its new cases are too few for a pass. Of 6 processes that grew the metal, it grew it in 3, but all of those are just old cases with one more dose. In 6 that grew an oxide or a nitride, it grew no metal, but nothing else either. For 7 precursors, its temperatures of decomposition were a mean 219 K from the published ones (42% of the absolute temperature; +162 K with its sign), or 120 K (23%; +40 K) if their carbon can become graphite, against 85 K for guessing their median. Many of the published ones are only upper bounds, and one is disputed. On the old cases, which are no test of the changes, it grew the metal in 19 of the 24 that did (RPBE in 4, and rev-vdW-DF2 in 2 if every adsorbate crowds every other), and wrongly in 3 of the 11 that didn't. It was off by 78 K (16%; +58 K) in 18 lowest reported temperatures of growth, against 47 K for guessing, and by 267 K (50%; +255 K) in 8 of decomposition, or 126 K (24%; +37 K) with graphite, against 86 K. Temperatures outside 50 to 650 °C count as those ends, and without graphite 9 of the 15 precursors didn't decompose below 650 °C. Most of the processes that grew the metal burn the ligands of Ru, Rh or Ir, and none confirms the model's growth from a chloride, or of a silicide or an aluminide.", "Against the tabulated enthalpies of 26 whole reactions of 12 precursors (halides, carbonyls and RuO₄), for each molecule of precursor, the mean absolute error was 1.57 eV (47% of the mean size) in rev-vdW-DF2, 1.59 (47%) in r²SCAN+rVV10, 1.94 (57%) in optB88-vdW and 1.76 (52%) in RPBE. Every one was too far uphill in every method, so the methods' spread doesn't show this error. VASP repeated three of them in all but RPBE, and was a further 0.05 to 0.36 eV uphill (2% to 13% of the error). In rev-vdW-DF2, 93 differences between them of over 0.3 eV (5.1 on average) were 15% off, and 95% had the right sign. So rev-vdW-DF2 missed our pass mark (0.5 eV and 15%). For 3 that burn two precursors' ligands, the mean absolute error was 5.53 eV (8.9% of the mean size) in rev-vdW-DF2, 4.46 (7.1%) in r²SCAN+rVV10, 5.67 (9.1%) in optB88-vdW and 4.88 (7.8%) in RPBE. So rev-vdW-DF2 missed our pass mark (the same).", "Against 15 barriers of small molecules on Ru, Rh, Ir and NiAl, derived from measurements (three are those of functionals that match molecular beams, one of them RPBE), the mean absolute error was 0.41 eV (46% of the mean size) in rev-vdW-DF2, 0.50 (55%) in r²SCAN+rVV10, 0.35 (39%) in optB88-vdW and 0.16 (18%) in RPBE. On average rev-vdW-DF2 put the 7 from the gas 0.56 eV (77%) too low, the 5 splittings on the surface 0.29 eV (31%) too low and the 3 recombinations 0.28 eV (22%) too high. In rev-vdW-DF2, 29 differences between them of over 0.2 eV (0.87 on average) were 58% off, and 86% had the right sign. So rev-vdW-DF2 missed our pass mark (0.2 eV and 25%, with differences under 50% off and 85% right in sign). RPBE met it. Trends between faces are barely tested. No measured case had a halogen, a precursor or a large ligand, or was on Mo or a silicide.", "Against 9 binding energies of H, O and small molecules on Ru, Rh and Ir, derived from measurements, the mean absolute error was 0.33 eV (29% of the mean size) in rev-vdW-DF2, 0.49 (43%) in r²SCAN+rVV10, 0.33 (29%) in optB88-vdW and 0.29 (25%) in RPBE. In rev-vdW-DF2, all of them were too strong. RPBE's error is mostly that of NH₃ and two alkanes, which it binds too weakly or not at all. In rev-vdW-DF2, 7 differences between them of over 0.2 eV (0.61 on average) were 25% off, and 100% had the right sign. So rev-vdW-DF2 missed our pass mark (0.2 eV and 25%, with differences under 50% off and 85% right in sign). Trends between faces are barely tested. No measured case had a halogen, a precursor or a large ligand, or was on Mo or a compound."], "this_network": {"fragments": 22, "steps": {"with a saddle": 29, "with no saddle on their lowest proposed path": 1, "dropped, since a fragment of theirs falls apart by itself": 1, "left out for want of a value": 1}, "layers": 6, "left_out": ["RhF6* + H* → RhF5* + HF*"]}, "how_steps_are_given": "Each functional's list is the reaction energy and the barrier (electronic, in eV), and log10 of the rate constant per second at 200, 300 and 400 °C. All are for the bare face, and count from reactants that lie apart, so crowding changes them. A rate is the constant times each reactant's coverage, and a landing's is for one site at its dose's pressure. The bonds and the prefactor are rev-vdW-DF2's, and the prefactor goes with the electronic barrier at 300 °C. The lists of fastest steps rank only scissions, chosen transfers and desorption, and not additions or most other reverse steps, which may be faster.", "cycle": {"simulation": "rev-vdW-DF2's at 300 °C", "outcome": "self-limited growth", "its last cycle's balance for each Rh atom, to two figures, without traces but with side reactions, which an endless supply of gas can make huge": "11 RhF6(g) + 280 N2H4(g) → Rh(s) + 1.1 RhF5(g) + 9.3 RhF4(g) + 110 NHNH(g) + 440 H2(g) + 170 N2(g) + 0.068 NH3(g) + 26 HF(g)", "doubt": "For its gases to leave at 300 °C, the model's crowding has to weaken their binding: RhF4's by at least 1.8 eV and RhF5's by at least 2.5 eV. On a real face they may stay, or react in another way.", "route": "One closed route along that cycle's net flows, for one unit of Rh. Others run beside it, so its net reaction needn't be the balance.", "net": {"reaction": "RhF6(g) + 3/2 N2H4(g) → Rh(s) + 3/2 N2(g) + 6 HF(g)", "electronic energy, and free energy at 200, 300 and 400 °C with each gas at 1 bar, in eV": {"rev-vdW-DF2": [-7.61, -11.31, -12.01, -12.71], "r²SCAN+rVV10": [-7.39, -11.1, -11.79, -12.5], "optB88-vdW": [-7.44, -11.15, -11.85, -12.55], "RPBE": [-7.96, -11.66, -12.36, -13.06]}, "agreement": "The functionals agree on the sign at 300 °C, where they differ by up to 0.57 eV, or 5% of its mean size.", "by_other_methods": {"about": "Enthalpy at 298 K, partly from measurement. The gases and the solid's free atoms are in each method, in Gaussians, with rev-vdW-DF2's vibrations. The atoms condense by their elements' measured enthalpies of sublimation (CRC Handbook, 2000), and a compound forms from its elements in rev-vdW-DF2. It has no spin–orbit coupling, whose lowering of a heavy atom would put deposition further downhill. No rate or simulation uses it. Against the tabulated enthalpies of 12 reductions of gaseous halides and oxides by H₂, the mean absolute error was 0.46 eV (20% of the mean size) in ωB97M-V, 0.55 (23%) in ωB97M(2) and 0.35 (15%) in CCSD(T). So ωB97M-V missed our pass mark (0.5 eV and 15%). On the 26 reactions by which the slabs' methods were checked, the mean absolute error was 0.72 eV (21% of the mean size) in ωB97M-V, 0.85 (25%) in ωB97M(2) and 0.32 (9.4%) in CCSD(T). On the 3 that burn ligands, the mean absolute error was 1.68 eV (2.7% of the mean size) in ωB97M-V, 1.68 (2.7%) in ωB97M(2) and 0.32 (2.1%) in CCSD(T) (on the 1 that gave a value). No scored case had Rh or Ir.", "enthalpy_at_25_°C_eV": {"CCSD(T)": -12.21, "ωB97M-V": -11.68, "ωB97M(2)": -11.15}}}, "doses": [{"dose": "RhF6", "sum": "RhF6(g) → Rh(s) + 6 F*", "steps": [{"step": "RhF6(g) → RhF6*", "rev-vdW-DF2": [-4.08, 0.0, 3.7, 3.7, 3.7], "r²SCAN+rVV10": [-4.72, 0.0, 3.7, 3.7, 3.7], "optB88-vdW": [-4.31, 0.0, 3.7, 3.7, 3.7], "RPBE": [-3.06, 0.0, 3.7, 3.7, 3.7]}, {"step": "RhF6* → RhF5* + F*", "rev-vdW-DF2": [-1.2, 0.32, 9.7, 10.2, 10.6], "r²SCAN+rVV10": [-1.62, 0.07, 12.3, 12.4, 12.4], "optB88-vdW": [-1.16, 0.3, 9.9, 10.4, 10.8], "RPBE": [-0.67, 0.77, 4.9, 6.2, 7.2], "bonds_at_the_saddle": "Rh–F 2.43 Å", "log10_prefactor": 13.0}, {"step": "RhF5* → RhF4* + F*", "rev-vdW-DF2": [-0.68, 0.43, 9.1, 9.8, 10.4], "r²SCAN+rVV10": [-0.82, 0.48, 8.5, 9.4, 10.0], "optB88-vdW": [-0.74, 0.42, 9.2, 10.0, 10.5], "RPBE": [-0.53, 0.44, 9.0, 9.8, 10.4], "bonds_at_the_saddle": "Rh–F 2.49 Å", "log10_prefactor": 13.7}, {"step": "RhF4* → RhF3* + F*", "rev-vdW-DF2": [0.14, 0.63, 6.8, 7.9, 8.7], "r²SCAN+rVV10": [0.33, 0.85, 4.5, 6.0, 7.1], "optB88-vdW": [0.23, 0.69, 6.1, 7.4, 8.3], "RPBE": [0.0, 0.45, 8.6, 9.5, 10.1], "bonds_at_the_saddle": "Rh–F 2.50 Å", "log10_prefactor": 13.5}, {"step": "RhF3* → RhF2* + F*", "rev-vdW-DF2": [-0.05, 0.5, 7.3, 8.3, 8.9], "r²SCAN+rVV10": [-0.18, 0.47, 7.7, 8.5, 9.1], "optB88-vdW": [-0.08, 0.46, 7.8, 8.6, 9.2], "RPBE": [0.1, 0.57, 6.6, 7.6, 8.4], "bonds_at_the_saddle": "Rh–F 1.99 Å", "log10_prefactor": 12.6}, {"step": "RhF2* → RhF* + F*", "note": "Its lowest proposed path had no saddle. Any further barrier is the height of a pose on that path over the lowest one.", "rev-vdW-DF2": [0.21, 0.4, 9.6, 10.4, 10.9], "r²SCAN+rVV10": [0.34, 0.61, 7.4, 8.5, 9.3], "optB88-vdW": [0.28, 0.46, 9.0, 9.9, 10.4], "RPBE": [0.1, 0.21, 11.7, 12.0, 12.3], "log10_prefactor": 13.9}, {"step": "RhF* → Rh* + F*", "rev-vdW-DF2": [0.64, 0.75, 4.7, 6.1, 7.0], "r²SCAN+rVV10": [0.53, 0.7, 5.2, 6.5, 7.4], "optB88-vdW": [0.6, 0.69, 5.3, 6.6, 7.5], "RPBE": [0.81, 0.83, 3.8, 5.3, 6.4], "bonds_at_the_saddle": "Rh–F 3.62 Å", "log10_prefactor": 12.7}, {"step": "Rh* → Rh(s)", "reaction_energy_eV": {"rev-vdW-DF2": -1.55, "r²SCAN+rVV10": -1.62, "optB88-vdW": -1.47, "RPBE": -1.36}}]}, {"dose": "N2H4", "sum": "3/2 N2H4(g) + 6 F* → 3/2 N2(g) + 6 HF(g)", "steps": [{"step": "N2H4(g) → N2H4*", "times": "3/2", "rev-vdW-DF2": [-1.56, 0.0, 5.2, 5.1, 5.1], "r²SCAN+rVV10": [-1.76, 0.0, 5.2, 5.1, 5.1], "optB88-vdW": [-1.52, 0.0, 5.2, 5.1, 5.1], "RPBE": [-0.6, 0.0, 5.2, 5.1, 5.1]}, {"step": "N2H4* + F* → NH2NH* + HF*", "times": "3/2", "rev-vdW-DF2": [-0.19, 0.03, 13.0, 12.9, 12.9], "r²SCAN+rVV10": [-0.04, 0.19, 11.3, 11.6, 11.8], "optB88-vdW": [-0.15, 0.04, 12.9, 12.9, 12.9], "RPBE": [-0.42, 0.0, 13.0, 13.1, 13.1], "bonds_at_the_saddle": "N–H 1.70 Å, H–F 0.98 Å", "log10_prefactor": 13.2}, {"step": "NH2NH* → NHNH* + H*", "times": "3/2", "rev-vdW-DF2": [0.27, 1.06, 4.4, 6.0, 7.1], "r²SCAN+rVV10": [0.26, 1.15, 3.5, 5.2, 6.5], "optB88-vdW": [0.3, 1.1, 4.0, 5.7, 6.8], "RPBE": [0.29, 1.11, 3.9, 5.6, 6.7], "bonds_at_the_saddle": "N–H 1.54 Å", "log10_prefactor": 15.3}, {"step": "NHNH* → NHN* + H*", "times": "3/2", "rev-vdW-DF2": [-0.17, 0.86, 5.8, 7.1, 8.0], "r²SCAN+rVV10": [-0.21, 0.88, 5.5, 6.9, 7.8], "optB88-vdW": [-0.17, 0.89, 5.5, 6.8, 7.8], "RPBE": [-0.27, 0.89, 5.5, 6.8, 7.8], "bonds_at_the_saddle": "N–H 1.46 Å", "log10_prefactor": 14.6}, {"step": "NHN* → N2* + H*", "times": "3/2", "rev-vdW-DF2": [-1.06, 0.67, 7.1, 8.3, 9.2], "r²SCAN+rVV10": [-1.15, 0.78, 5.9, 7.4, 8.3], "optB88-vdW": [-1.07, 0.66, 7.2, 8.4, 9.2], "RPBE": [-1.24, 0.5, 8.9, 9.8, 10.4], "bonds_at_the_saddle": "N–H 1.05 Å", "log10_prefactor": 14.2}, {"step": "N2* → N2(g)", "times": "3/2", "rev-vdW-DF2": [0.64, 0.64, 9.1, 10.1, 10.8], "r²SCAN+rVV10": [0.76, 0.76, 7.8, 9.0, 9.9], "optB88-vdW": [0.63, 0.63, 9.2, 10.2, 10.9], "RPBE": [0.21, 0.21, 13.0, 13.1, 13.1], "log10_prefactor": 15.7}, {"step": "F* + H* → HF*", "times": "9/2", "rev-vdW-DF2": [0.21, 0.78, 6.0, 7.4, 8.3], "r²SCAN+rVV10": [0.47, 0.97, 3.9, 5.6, 6.9], "optB88-vdW": [0.2, 0.79, 5.9, 7.3, 8.3], "RPBE": [-0.13, 0.68, 7.0, 8.2, 9.0], "bonds_at_the_saddle": "F–H 1.39 Å", "log10_prefactor": 14.2}, {"step": "HF* → HF(g)", "times": "6", "rev-vdW-DF2": [0.19, 0.19, 11.6, 11.8, 12.0], "r²SCAN+rVV10": [0.25, 0.25, 11.0, 11.3, 11.5], "optB88-vdW": [0.21, 0.21, 11.4, 11.6, 11.8], "RPBE": [0.05, 0.05, 13.0, 13.0, 13.0], "log10_prefactor": 13.5}]}]}, "competing_reactions": {"fastest_steps_of_each_reactant_and_ligand": {"RhF6*": [{"step": "RhF6* → RhF5* + F*", "values": "as above"}, {"step": "RhF6* → RhF6(g)", "rev-vdW-DF2": [4.08, 4.08, -26.9, -19.5, -14.4], "r²SCAN+rVV10": [4.72, 4.72, -33.8, -25.2, -19.2], "optB88-vdW": [4.31, 4.31, -29.3, -21.5, -16.0], "RPBE": [3.06, 3.06, -16.1, -10.6, -6.7], "log10_prefactor": 16.3}], "N2H4*": [{"step": "N2H4* + F* → NH2NH* + HF*", "values": "as above"}, {"step": "N2H4* → 2 NH2*", "rev-vdW-DF2": [-1.3, 0.39, 9.8, 10.4, 10.8], "r²SCAN+rVV10": [-1.44, 0.49, 8.8, 9.5, 10.1], "optB88-vdW": [-1.33, 0.33, 10.4, 10.9, 11.2], "RPBE": [-1.26, 0.33, 10.4, 10.9, 11.2], "bonds_at_the_saddle": "N–N 2.05 Å", "log10_prefactor": 13.8}, {"step": "N2H4* → NH2NH* + H*", "rev-vdW-DF2": [-0.4, 0.83, 5.9, 7.1, 8.0], "r²SCAN+rVV10": [-0.5, 0.88, 5.4, 6.7, 7.6], "optB88-vdW": [-0.35, 0.86, 5.7, 6.9, 7.8], "RPBE": [-0.28, 0.88, 5.5, 6.7, 7.6], "bonds_at_the_saddle": "N–H 1.57 Å", "log10_prefactor": 14.4}, {"step": "N2H4* → N2H4(g)", "rev-vdW-DF2": [1.56, 1.56, 1.1, 3.8, 5.7], "r²SCAN+rVV10": [1.76, 1.76, -1.0, 2.1, 4.2], "optB88-vdW": [1.52, 1.52, 1.6, 4.2, 6.0], "RPBE": [0.6, 0.6, 11.4, 12.3, 12.9], "log10_prefactor": 17.6}]}, "the_precursor_alone": {"about": "One dose and purge of the precursor on the clean face at 400 °C, in rev-vdW-DF2's simulation.", "gases_given_off_less_taken_up_per_nm2": {"RhF6(g)": -11, "RhF5(g)": 5.4, "RhF4(g)": 4.5, "F2(g)": 2.7, "F(g)": 0.16}, "left_on_each_nm2": {"F*": 14}, "doubt": "For its gases to leave at 400 °C, the model's crowding has to weaken their binding: RhF5's by at least 2.1 eV, RhF4's by at least 1.4 eV and F2's by at least 3.0 eV. On a real face they may stay, or react in another way.", "one_of_its_routes": "RhF6(g) → RhF5(g) + F*", "steps": [{"step": "RhF6(g) → RhF6*", "values": "as above"}, {"step": "RhF6* → RhF5* + F*", "values": "as above"}, {"step": "RhF5* → RhF5(g)", "rev-vdW-DF2": [4.71, 4.71, -31.2, -22.6, -16.6], "r²SCAN+rVV10": [5.53, 5.53, -40.0, -29.8, -22.8], "optB88-vdW": [4.84, 4.84, -32.6, -23.8, -17.6], "RPBE": [3.22, 3.22, -15.3, -9.5, -5.4], "log10_prefactor": 18.8}]}, "by_thermodynamics": {"about": "Each reactant's most favourable overall reaction by itself or with the film, whatever its rate, among the calculated solids and this network's gases, by rev-vdW-DF2's free energy at 300 °C.", "RhF6": {"reaction": "Rh(s) + RhF6(g) → 2 RhF3(s)", "electronic energy, and free energy at 200, 300 and 400 °C with each gas at 1 bar, in eV": {"rev-vdW-DF2": [-3.86, -2.72, -2.49, -2.27], "r²SCAN+rVV10": [-5.12, -3.97, -3.75, -3.53], "optB88-vdW": [-4.48, -3.33, -3.11, -2.88], "RPBE": [-2.43, -1.28, -1.06, -0.84]}, "agreement": "The functionals agree on the sign at 300 °C, where they differ by up to 2.69 eV, or 103% of its mean size."}, "N2H4": {"reaction": "N2H4(g) → 2 H2(g) + N2(g)", "electronic energy, and free energy at 200, 300 and 400 °C with each gas at 1 bar, in eV": {"rev-vdW-DF2": [-0.21, -1.88, -2.13, -2.38], "r²SCAN+rVV10": [-0.06, -1.73, -1.98, -2.23], "optB88-vdW": [-0.34, -2.0, -2.25, -2.51], "RPBE": [-0.4, -2.07, -2.32, -2.57]}, "agreement": "The functionals agree on the sign at 300 °C, where they differ by up to 0.34 eV, or 16% of its mean size."}}, "decomposition_in_the_gas": {"method": "Single points in Gaussian bases in our DFT code, on PBE0-D3(BJ) structures, for the single steps that a search with the learned potential OrbMol-v2 found likeliest. Saddles have transition-state theory's rates, and bonds that break without one a ceiling, from rejoining at every collision. The rates are for 10 Pa of the vapour in 100 Pa of N2, and are forward ones alone, so less is lost where the products rejoin. Surfaces, chains and routes of several steps aren't counted, and can be far faster. Against 5 measured rates of silanes' and aluminium alkyls' eliminations at high pressure, the rates were off by a mean factor of 18.1 in ωB97M-V, 19.8 in PBE0-D3(BJ) and 86.0 in r²SCAN-D4. As free-energy barriers, in ωB97M-V, 8 differences between them of over 0.2 eV (0.68 on average) were 29% off, and 100% had the right sign. So ωB97M-V missed our pass mark (tenfold, with differences under 50% off and 85% right in sign). No transition metal's rate was checked, nor the slowing at low pressure. These rates aren't in the simulation.", "RhF6": {"fastest_at_400_°C": "RhF6 → RhF5 + F", "doubts": ["The total lacks RhF6 → RhF4 + F2, which has no rate but may be faster."], "log10 of a ceiling on the calculated channels' forward rate per second at 200, 300 and 400 °C": {"ωB97M-V": [-1.2, 1.2, 2.8], "PBE0-D3(BJ)": [-3.8, -0.8, 1.2], "r²SCAN-D4": [-11.2, -6.3, -3.1], "ωB97M(2)": [-4.0, -0.9, 1.1], "CCSD(T)": [-1.9, 0.7, 2.3]}}, "N2H4": {"fastest_at_400_°C": "N2H4 → 2 NH2", "doubts": ["The total lacks N2H4 → NHNH + H2, which has no rate but may be faster."], "log10 of a ceiling on the calculated channels' forward rate per second at 200, 300 and 400 °C": {"ωB97M-V": [-16.7, -11.6, -8.0], "PBE0-D3(BJ)": [-16.1, -11.1, -7.6], "r²SCAN-D4": [-13.5, -9.0, -5.9], "ωB97M(2)": [-16.8, -11.7, -8.1], "CCSD(T)": [-15.6, -10.7, -7.3]}}}}, "simulated_growth": {"about": "Simulated every 25 °C. Growth is the metal's atoms a nm² in the last cycle, and counts from 0.15. It's unlimited, as in chemical vapour deposition, if it's over 30 or if a dose of the precursor by itself still deposits over a quarter as much after 200 to 1,900 s of it, on the shared steps, which lack any traps or routes that this cycle's add. That deposit may then still be changing, by tenfold or more. What one reactant deposits otherwise is named at about that share, and etching is a net loss of the metal. Such rates assume an endless supply of gas. Self-limited growth needn't be saturated, since the cycle may clear the residues that stop a reactant by itself. A window is where growth is self-limited, the metal's share of the deposit is within 9 at.% of the film's, the precursor doesn't go on depositing with its residues, and no foreign solid is named. One is named only if it's favoured at the end of every dose (in unlimited growth, of the precursor's), among the elements and the incomplete set of compounds, nearly all binary, that were calculated. The face also has to hold over one atom a nm² of each of its foreign elements, even if only in whole ligands, so a solid may be favoured within a window too. Of several, the one that gains most for each of its atoms is named, though another may be more stable. Where the cycles swing, and no solid passes that test in all of them, one that passes it in over half of them is named. All four functionals put every checked deposition from a halide, a carbonyl or RuO4 too far uphill, by about half of its enthalpy's mean size, so a lack of growth, or etching, may be false even where they agree.", "doubt": "RhF4 or RhF5 leaves as fast as its vapour pressure in the model allows at 75 to 125 °C in rev-vdW-DF2; 150 to 225 °C in r²SCAN+rVV10; 125 to 200 °C in optB88-vdW. That rate is an upper bound, and the pressure can be several powers of ten off, so any etching, onset or end of growth there is unsure. At 75 °C in rev-vdW-DF2; 100 °C in optB88-vdW the cycles don't settle, but swing, and their mean is given. Such swings need the model's uniform layer, and may not be real. Up to 400 °C the film is etched as RhF5 in only some functionals (400 °C in RPBE), so that may be their error. Up to 400 °C the film is etched as RhF4 in only some functionals (350 to 375 °C in RPBE), so that may be their error. Near or below the simulated amounts of F*, DFT's layers rebuild the face or react, so their saturation is unsure, and a real face may go on reacting. Whether rev-vdW-DF2 has a window rests on which adsorbates are assumed to crowd each other.", "rev-vdW-DF2": {"outcomes": {"50 °C": "no growth of Rh", "75 °C": "self-limited growth, with solid RhF3 favoured", "100 to 125 °C": "self-limited growth", "150 to 200 °C": "no growth of Rh", "225 to 550 °C": "self-limited growth", "575 to 625 °C": "no growth of Rh", "650 °C": "etching"}, "°C": [100, 150, 200, 250, 300, 350, 400], "Rh in a cycle": [4.0, 0, 0.061, 0.31, 0.58, 0.71, 0.83], "Rh from the precursor alone": [0, 0, 0, 0, 0, 0, 0], "where_the_layer_swings_from_cycle_to_cycle_so_that_the_last_ones'_mean_is_given": "75 °C", "at_50_°C_where_the_cycles_give_no_growth": {"left_on_each_nm2": {"N*": 3.8, "RhF3*": 3.5, "NH*": 3.3, "NH2N*": 1.4}, "most_limiting_step": "None was confirmed. Making N2H4* → NH2NH* + H* ten times faster both ways raises the growth a few cycles later from 0.00017 to 0.0012, the most of 18 tried that pile up no residue, but that gain fades. Over the last 20 of 200 more cycles the mean growth is 2.8e-05 with that haste, and 6.6e-05 without. No other step was followed so long."}}, "r²SCAN+rVV10": {"outcomes": {"50 to 75 °C": "no growth of Rh, with solid RhF3 favoured", "100 °C": "no growth of Rh", "125 to 200 °C": "self-limited growth", "225 to 250 °C": "no growth of Rh", "275 to 650 °C": "self-limited growth"}, "°C": [100, 150, 200, 250, 300, 350, 400], "Rh in a cycle": [0, 3.5, 0.096, 0.39, 0.58, 0.65], "Rh from the precursor alone": [0, 0, 0, 0, 0, 0, 0], "still_changing_in_the_last_cycle": "100 °C", "earlier_cycles_that_did_grow_where_the_last_doesn't,_if_ten_or_more": {"100 °C": 36}, "at_100_°C_where_the_cycles_give_no_growth": {"left_on_each_nm2": {"H*": 7.5, "NH*": 3.4, "N*": 3.3, "RhF4*": 2.4}, "most_limiting_step": "F* + H* → HF*, in the dose and purge of N2H4. Its barrier on the bare face is 0.97 eV. Made ten times faster both ways, it raises the growth a few cycles later from 0.00017 to 3.5, the most of 27 tried that pile up no residue. Over the last 20 of 200 more cycles the mean growth is 2.1 with that haste, and 0.00018 without."}}, "optB88-vdW": {"outcomes": {"50 to 75 °C": "no growth of Rh, with solid RhF3 favoured", "100 °C": "self-limited growth, with solid RhF3 favoured", "125 to 175 °C": "self-limited growth", "200 °C": "no growth of Rh", "225 to 575 °C": "self-limited growth", "600 °C": "no growth of Rh", "625 to 650 °C": "etching"}, "°C": [100, 150, 200, 250, 300, 350, 400], "Rh in a cycle": [1.6, 3.5, 0.06, 0.32, 0.56, 0.68, 0.78], "Rh from the precursor alone": [0, 0, 0, 0, 0, 0, 0], "where_the_layer_swings_from_cycle_to_cycle_so_that_the_last_ones'_mean_is_given": "100 °C", "at_75_°C_where_the_cycles_give_no_growth": {"left_on_each_nm2": {"N*": 7.0, "RhF3*": 2.0, "RhF4*": 1.9, "NH*": 0.77}, "most_limiting_step": "RhF5* → RhF5(g), in the dose and purge of N2H4. Its barrier on the bare face is 4.84 eV. Made ten times faster both ways, it raises the growth a few cycles later from 6.5e-05 to 0.00042, the most of 21 tried that pile up no residue. Over the last 20 of 200 more cycles the mean growth is 0.00038 with that haste, and 8.8e-05 without. The gas's vapour pressure may be what limits it."}}, "RPBE": {"outcomes": {"50 to 250 °C": "no growth of Rh", "275 to 325 °C": "self-limited growth", "350 to 650 °C": "etching"}, "°C": [100, 150, 200, 250, 300, 350, 400], "Rh in a cycle": [0, 0, 0.019, 0.12, 0.4, -0.98, -1.2], "Rh from the precursor alone": [0, 0, 0, 0, 0, -1.6, -1.9], "at_250_°C_where_the_cycles_give_no_growth": {"left_on_each_nm2": {"N*": 6.8}, "most_limiting_step": "RhF* → Rh* + F*, in the dose and purge of RhF6. Its barrier on the bare face is 0.83 eV. Made ten times faster both ways, it raises the growth a few cycles later from 0.12 to 0.42, the most of 22 tried that pile up no residue. Over the last 20 of 200 more cycles the mean growth is 0.42 with that haste, and 0.12 without. It makes a bare adatom, which real growth may not need."}}, "rev-vdW-DF2, if every adsorbate crowds every other": {"50 to 75 °C": "no growth of Rh, with solid RhF3 favoured", "100 to 425 °C": "no growth of Rh", "450 to 500 °C": "self-limited growth", "525 to 650 °C": "etching"}, "rev-vdW-DF2, if a metal atom can join or leave the film with one halogen, as at a kink": {"50 °C": "no growth of Rh", "75 °C": "self-limited growth, with solid RhF3 favoured", "100 to 350 °C": "self-limited growth", "375 to 650 °C": "etching"}}, "one_simulated_cycle": {"about": "Cycle 3 of rev-vdW-DF2's simulation at 300 °C, on each nm². Only the largest amounts are given.", "doses": [{"dose": "RhF6", "gases_given_off_less_taken_up": {"RhF6(g)": -6.6, "RhF4(g)": 5.3, "RhF5(g)": 0.66, "N2(g)": 0.15, "F2(g)": 0.022}, "left_after_its_purge": {"F*": 15, "N*": 6.6}}, {"dose": "N2H4", "gases_given_off_less_taken_up": {"H2(g)": 250, "N2H4(g)": -160, "N2(g)": 98, "NHNH(g)": 64, "HF(g)": 15, "NH3(g)": 0.039}, "left_after_its_purge": {"N*": 7.0}}]}, "simulated_window_up_to_400_°C": {"rev-vdW-DF2": "100 to 125 and 225 to 400 °C", "r²SCAN+rVV10": "125 to 200 and 275 to 400 °C", "optB88-vdW": "125 to 175 and 225 to 400 °C", "RPBE": "275 to 325 °C", "agreement": "All have one, and share 275 to 325 °C.", "rev-vdW-DF2, if every adsorbate crowds every other": "none", "rev-vdW-DF2, if the steps whose tops weren't found have no barrier": "100 to 125 and 225 to 400 °C", "rev-vdW-DF2, if a metal atom can join or leave the film with one halogen, as at a kink": "100 to 350 °C", "caveat": "Within rev-vdW-DF2's window, a long dose of the precursor by itself favours solid RhF3. It might go on decomposing on that solid, which the model can't show, so a real window may end far lower.", "solids_within_a_cycle": "At 300 °C rev-vdW-DF2 favours solid RhF3 after RhF6, by 0.72 eV an atom. The model keeps such atoms on top, for another dose to remove, so a real film may be less pure, or that solid.", "self-limited growth, without the window's other conditions": {"rev-vdW-DF2": "75 to 125 and 225 to 400 °C", "r²SCAN+rVV10": "125 to 200 and 275 to 400 °C", "optB88-vdW": "100 to 175 and 225 to 400 °C", "RPBE": "275 to 325 °C"}}}